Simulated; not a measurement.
{"formula": "TaW2Si6", "space_group": "C222", "property": "electric field gradients and quadrupole couplings", "method": {"name": "r²SCAN", "program": "dft", "known_error": "In our tests on 74 crystals, 83 quadrupole couplings of various elements lay typically 10% from the measured ones, and within 25% four times in five, though small ones can be far off."}, "notes": ["The gradients are for atoms at rest. Vzz is the tensor's principal value of largest size. A coupling is the size of eQVzz/h, for the isotope's tabulated quadrupole moment Q (Stone, IAEA, INDC(NDS)-0833, 2021). A site's number counts its element's sites in the structure's order.", "Spin–orbit coupling is left out, which can move the gradients at and beside Ta and W. In our tests it moved some heavy elements' by next to nothing, and Bi's in Bi₂Se₃ by over half.", "We haven't compared a gradient at W with measurement, so the known error doesn't cover it."], "caution": "Some of these results are doubtful; see the notes after them.", "structure": {"cell": {"a": 4.677, "b": 8.044, "c": 6.538}, "sites": [["Ta", "2a", 0, 0, 0], ["W", "4k", 0.25, 0.25, 0.665], ["Si", "4g", 0, 0.338, 0], ["Si", "8l", 0.2418, 0.4186, 0.3343]], "relaxed_in": "r²SCAN", "starting_structure": "a calculated one from the Alexandria database"}, "values": {"sites": {"Ta": {"Vzz_1e21_V_per_m2": -9.47, "asymmetry": 0.21, "Vzz_axis": "along a", "isotope": "181Ta", "quadrupole_coupling_size_MHz": 726, "highest_NQR_line_MHz": 155}, "W": {"Vzz_1e21_V_per_m2": -7.92, "asymmetry": 0.42}, "Si1": {"Vzz_1e21_V_per_m2": 1.58, "asymmetry": 0.52}, "Si2": {"Vzz_1e21_V_per_m2": -2.5, "asymmetry": 0.48}}}, "ground_state": {"method": "r²SCAN", "program": "dft", "energy_above_hull_meV_per_atom": 55, "magnetic_order": "none"}, "notes_on_the_results": {"notes": ["By Löwdin's projections, Ta's d orbitals hold 4.61 electrons, and dxy + dx²−y² − (dxz + dyz)/2 − dz² is −0.06, with z along the axis of Vzz. These counts move charge from anions to cations, so they compare only between sites with like neighbours, and to about 0.03 electron. A positive imbalance makes Vzz more positive, but uneven p orbitals, which aren't counted, often outweigh it.", "At W, Si1 and Si2, a coarser mesh of k-points may change the gradient by up to a quarter, or by 0.04 × 10²¹ V/m² where it is small."]}, "run_times": {"this_property": ["r²SCAN single point with electric field gradients, 2 runs (9 atoms): 10 s (1,512 k-points) and 23 s (3,300 k-points) on 16 vCPUs (AMD EPYC).", "r²SCAN single point (9 atoms, 756 k-points): 26 s on 4 vCPUs (AMD EPYC).", "Together these used 11 vCPU-minutes."]}}